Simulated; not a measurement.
{"formula": "NbBe12", "space_group": "I4/mmm", "property": "orbital make-up of the electronic states", "method": {"name": "r²SCAN, with Löwdin's projections of the states", "program": "our DFT code", "known_error": "In our tests on 61 crystals, our DFT code and VASP agreed within 0.05 eV on a centre and 1 point on a share nine times in ten, but another choice of orbitals often changes a share by 10 to 60% of itself, and typically moves a centre by 0.1 eV, or by 0.3 for an early metal's d and 0.7 for a metal's p."}, "notes": ["Our DFT code projects the states on free atoms' orbitals, made orthogonal by Löwdin's method, and our own script averages over energy, so counts and shares are approximate.", "A shell's centre is the mean energy of the middle 80% of its filled states, over all its element's atoms, and its marks are the means around their 10% and 90% points. Its count includes its share of the bonds, so a formally empty shell has one too.", "Energies are from the Fermi level, and states are counted down to −17 eV. A shell may have gaps between its marks, so its centre is a mean and needn't be a level. Weight in a distant band can pull a mark far out, and the centre too.", "Densities of states are of both spins, and are converged to about 5%, except beside narrow peaks and in dips. Those at the Fermi level are averaged over about 0.1 eV, so beside a steep edge they take in its tail."], "caution": "Some of these results are doubtful; see the notes after them.", "values": {"filled_shells": {"Nb 4d": {"electrons_per_atom": 4.1, "centre_eV": -2.56, "lower_mark_eV": -5.6, "upper_mark_eV": -0.5}}, "states_at_the_fermi_level_per_eV_per_atom": 0.19, "mean_states_per_eV_per_atom_in_ranges_from_the_fermi_level": {"−1.5 to 0 eV": 0.18, "−0.3 to 0 eV": 0.19, "0 to 0.3 eV": 0.2, "0 to 1.5 eV": 0.18}, "shares_at_the_fermi_level_percent": {"Nb 4d": 38, "the rest": 62}, "states_at_the_fermi_level_per_eV_per_atom_of_its_element": {"Nb 4d": 0.92}}, "structure": {"cell": {"a": 7.331, "c": 4.189}, "sites": [["Nb", "2a", 0, 0, 0], ["Be", "8f", 0.25, 0.25, 0.25], ["Be", "8i", 0.3522, 0, 0], ["Be", "8j", 0.2828, 0.5, 0]], "relaxed_in": "r²SCAN", "starting_structure": "a calculated one from the Materials Project"}, "ground_state": {"method": "r²SCAN", "program": "our DFT code", "energy_above_hull_meV_per_atom": 0, "magnetic_order": "none"}, "notes_on_the_results": {"notes": ["Within 1.5 eV of the Fermi level the density of states, per eV and atom and averaged over about 0.1 eV, is highest (0.26) at +1.10 eV. Within 1.5 eV of the Fermi level it is lowest (0.078) at +0.45 eV.", "The rest of the states lies in shells that aren't named, such as most elements' outer s, or in no orbital, as between the atoms. At the Fermi level it is so large that the named shells are a poor description. Most metals' empty p shells aren't projected on, so their neighbours' counts and shares take in part of that weight."]}, "run_times": {"this_property": ["Our DFT code, r²SCAN single point with density of states (13 atoms, 10×10×10 k-mesh, 18×18×18 k-mesh for the density of states): 10 s on 16 vCPUs (AMD EPYC)."]}}